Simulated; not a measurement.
{"formula": "Hf2ZrSb", "space_group": "Cmcm", "property": "relaxed structure and formation energy", "method": {"name": "r²SCAN", "program": "dft", "known_error": "On compounds other than oxides and halides in our tests, it missed measured formation enthalpies by 0.06 eV per atom and volumes by 1.6% on average. Its competing phases and elements may have used any of our builds. Put on one zero, their energies agreed within 0.13 meV per atom in nine of ten, but about one magnetic run in fifty ended in another state."}, "notes": ["A learned potential took the relaxation's first steps, and DFT finished it. No distortion of lower symmetry was looked for, except any that an order of spins or orbitals brings, so the crystal may be unstable against one.", "The values with spin–orbit coupling rest on a further run, with no atom moved. All the others leave it out.", "The hull is built from a list of measured and predicted phases of these elements, in the same method. Most of those were relaxed by a learned potential and then loosely by DFT, which in a few left the potential's cell as it was.", "In our tests the cohesive energies of 22 transition metals missed by 0.4 eV per atom on average, and a compound carries its elements' errors in proportion.", "The states at the Fermi level are averaged over about 0.1 eV.", "A label such as Hf1 counts that element's sites, in the structure's order.", "The formation energy is relative to hcp Hf, ω-Zr (lower in r²SCAN than its usual form) and rhombohedral Sb.", "Our list of phases has no other structure of this formula, so none was compared."], "structure": {"cell": {"a": 4.181, "b": 20.494, "c": 4.207}, "sites": [["Hf", "4c", 0, 0.0557, 0.25], ["Hf", "4c", 0, 0.4441, 0.25], ["Zr", "4c", 0, 0.8058, 0.25], ["Sb", "4c", 0, 0.6641, 0.25]], "relaxed_in": "r²SCAN", "before_relaxation": {"source": "a calculated one from the Alexandria database", "space_group": "Cmcm", "cell": {"a": 4.19, "b": 20.626, "c": 4.203}, "sites": [["Hf", "4c", 0, 0.0555, 0.25], ["Hf", "4c", 0, 0.444, 0.25], ["Zr", "4c", 0, 0.8056, 0.25], ["Sb", "4c", 0, 0.664, 0.25]]}}, "values": {"formation_energy_eV_per_atom": -0.491, "energy_above_hull_meV_per_atom": 8, "cohesive_energy_eV_per_atom": 5.73, "band_gap_eV": 0.0, "states_at_fermi_level_per_eV_per_atom": 0.78, "unenhanced_sommerfeld_coefficient_mJ_per_K2_per_mol_of_atoms": 1.84, "density_g_per_cm3": 10.5, "volume_Å3_per_atom": 22.53, "magnetic_order": "none", "formation_energy_with_spin_orbit_eV_per_atom": -0.49, "band_gap_with_spin_orbit_eV": 0.0, "states_at_fermi_level_with_spin_orbit_per_eV_per_atom": 0.8, "dimensions_of_bonding": 3, "is_polar": false, "nearest_neighbours_Å": {"Zr–Sb": 2.9, "Hf–Hf": 2.97}, "neighbours": {"Hf1": "8 Hf (4 at 2.97 and 4 at 3.10 Å), 2 Sb at 3.05 Å and 2 Zr at 3.53 Å [cuboctahedron]", "Hf2": "8 Hf (4 at 2.97, 2 at 3.10 and 2 at 3.11 Å), 2 Sb at 3.06 Å and 2 Zr at 3.52 Å [cuboctahedron]", "Zr": "5 Sb (1 at 2.90 and 4 at 3.03 Å), 4 Hf (2 at 3.52 and 2 at 3.53 Å) and 4 Zr at 3.75 Å", "Sb": "5 Zr (1 at 2.90 and 4 at 3.03 Å) and 4 Hf (2 at 3.05 and 2 at 3.06 Å)"}, "lowest_mixture_of_other_formulas": [{"formula": "Hf3Sb", "space_group": "I-4", "share_of_atoms": 0.5, "formation_energy_eV_per_atom": -0.439, "structure_is_from": "the Materials Project"}, {"formula": "Zr2Sb", "space_group": "I4/mmm", "share_of_atoms": 0.375, "formation_energy_eV_per_atom": -0.745, "structure_is_from": "the Materials Project"}, {"formula": "Hf", "share_of_atoms": 0.125}], "energy_above_that_mixture_meV_per_atom": 8}, "notes_on_the_results": {"notes": ["The relaxed crystal is itself among the listed phases, one from Alexandria.", "No lower state came from starting with parallel or opposed spins."]}, "run_times": {"relaxation_and_ground_state": ["The learned potential PET-MAD, first guess at the structure, which DFT may not use (8 atoms): 10 s on 4 vCPUs (Intel Xeon).", "r²SCAN single point, 16 runs (8 atoms): from 14 s (243 k-points, light settings) to 40 s (243 k-points, spin-polarised, light settings) on 4 vCPUs (AMD EPYC), summing to 7.1 min.", "r²SCAN single point, 4 runs (16 atoms, spin-polarised, light settings): from 18 s (100 k-points) to 43 s (144 k-points) on 16 vCPUs (AMD EPYC), summing to 1.8 min.", "r²SCAN relaxation (8 atoms, 200 k-points, 6 steps): 13 s on 16 vCPUs (AMD EPYC).", "r²SCAN single point with band energies (8 atoms, 240 k-points, bands at 254 k-points): 15 s on 16 vCPUs (AMD EPYC).", "r²SCAN single point with density of states (8 atoms, 100 k-points, 800-point k-mesh for the density of states): 27 s on 4 vCPUs (AMD EPYC).", "r²SCAN+SOC single point with density of states (8 atoms, 100 k-points, 800-point k-mesh for the density of states): 33 s on 16 vCPUs (AMD EPYC).", "Together these used 76 vCPU-minutes."]}}